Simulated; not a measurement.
{"material": "amorphous SiO₂/largely crystalline HfO₂ with an oxide layer of 50% Eu and 50% Zr", "family": "dipole layers between amorphous silica and largely crystalline hafnia", "design": {"dopant": "Zr", "codopant": "Eu", "share": 50}, "added_cations_1e14_per_cm2": {"Eu": 3.63, "Zr": 3.63}, "method": "Learned potentials made this structure. NEP89 quenched the two films, and PET-MAD relaxed them, and then, with every mass set to 25 u, melted the middle of the stack at 5000 K, held it at 3200 K for 4.5 ps, cooled it to 1400 K in 9 ps and then to 100 K, and relaxed it. r²SCAN in VASP at 420 eV (PAW, Γ point, dipole correction) then relaxed it for up to 12 steps, towards 0.12 eV/Å. Atoms tagged 0 stayed where the potentials put them, and those tagged 2 moved as one body. A threshold shift is the vacuum step of a blank, which is the same stack with a layer of HfO₂, less this stack's. The learned potential is poor for open 4f shells, so it melted Y in place of Eu, and only the DFT relaxation tells the two apart. There Eu is trivalent, with its 4f electrons held in the core, so their levels are left out of the gap. Our DFT code has no PAW file of Eu, Gd or Yb with 4f in the core, so VASP calculated these cells. The undoped ones are our DFT code's.", "check_against_measurements": "This method missed its check: for six elements, differences between mean shifts were 0.32 V off, where 0.25 was allowed and predicting no change gives 0.44. That supports a large change's direction, and not its size. The other quantities are unchecked. No measured shift was compared for Eu. No measured shift was compared for Zr.", "limits": "There is no silicon channel, gate metal or fixed charge, and the layer was put at the interface by hand. The potentials have no explicit long-range electrostatics. PET-MAD's energies favour large dipoles more than r²SCAN's do, so it probably exaggerates differences between layers. The slab's free faces can set its gap. The melt's height is fixed by an assumed volume for each oxide, which the added thickness mostly repeats.", "note": "This is one small glass. Its step scatters from glass to glass by 0.6 to 1.2 V, depending on the layer, so only the mean of many is a prediction. A state's shares are of its weight inside VASP's PAW spheres, and another division would give other shares.", "zero_of_the_shifts": "The blank only adds HfO₂ to HfO₂, which should shift nothing, yet its vacuum step lies 0.26 ± 0.05 V from that of the stack with no layer, for an unknown cause. So the zero of these shifts is unsure by about that much, and those from the blank were mostly more negative than the measured ones.", "threshold_shift_of_all_cells_V": {"mean": -0.274, "standard_error": 0.07, "cells": 127, "mean_from_the_stack_with_no_layer": -0.013}, "r2SCAN": {"vacuum_step_hafnia_less_silica_eV": -1.127, "slab_gap_eV": 3.788, "highest_filled_state_shares": {"O": 0.93, "Si": 0.0, "Hf": 0.06, "Eu": 0.01, "Zr": 0.0}, "lowest_empty_state_shares": {"O": 0.14, "Si": 0.0, "Hf": 0.36, "Eu": 0.13, "Zr": 0.36}, "threshold_shift_V": -0.225, "largest_force_left_eV_per_angstrom": 0.081, "dopants": {"Eu": {"effective_coordination_number": 5.19, "oxygen_bond_angstrom": 2.297, "share_of_its_oxygens_on_Si": 0.25, "share_of_its_oxygens_on_Hf": 0.8}, "Zr": {"effective_coordination_number": 4.53, "oxygen_bond_angstrom": 2.048, "share_of_its_oxygens_on_Si": 0.16, "share_of_its_oxygens_on_Hf": 0.79}}, "Si_O_Si_bridges": 44, "oxygens_on_one_Si": 8, "O_O_bonds": 0}, "structure_from_the_learned_potentials": {"cell_angstrom": [10.5, 10.5, 29.0], "elements": "O O O O Si O O Si O Si O Si O O O O O Si Si O O Si Si Si O Si O O O Si O O O Si Si O O O Si O Si O O Si O Si O O Si O O O O O Si O O O O O O Si O Si Si O O O Si O O Si O O Hf O O O O O Hf O Hf Hf O O O Hf Hf O Hf Hf O O Hf Hf O O O O O O O O O Hf O O Hf Hf O O O O O O O Hf O O O Hf Hf Hf O Hf Hf O O O Hf O O O Hf O O O Hf O Hf O Hf O O Eu O Eu Zr O Eu O O Eu O O Zr Zr O O O O O Zr O O", "tags": "1110101011001110101010100111111101010000011100000000000110011100111100011122121222121121222221111111221212212122121121211121112222122112211121221111111111111111111111", "positions_angstrom": [[0.43, 4.508, 10.154], [7.605, 7.887, 9.948], [9.588, 2.665, 12.154], [5.884, 2.443, 5.554], [9.79, 1.708, 10.86], [0.564, 1.267, 5.469], [3.079, 3.056, 15.127], [8.22, 1.629, 8.354], [6.89, 6.694, 12.202], [1.867, 5.349, 10.249], [4.979, 0.571, 7.319], [3.121, 4.092, 7.737], [8.419, 1.028, 14.613], [0.653, 9.285, 9.806], [9.549, 6.036, 11.865], [8.508, 2.124, 5.314], [8.503, 1.964, 9.888], [9.2, 8.319, 5.931], [1.626, 8.262, 9.06], [8.0, 7.351, 5.325], [5.777, 0.617, 10.082], [5.835, 0.018, 8.572], [7.133, 0.108, 14.248], [1.862, 1.843, 8.831], [3.276, 1.653, 5.685], [4.466, 7.89, 9.02], [8.038, 4.596, 10.787], [3.038, 4.84, 9.218], [9.177, 6.079, 9.054], [9.515, 5.228, 10.343], [2.19, 5.446, 11.834], [1.403, 6.794, 9.685], [7.012, 6.582, 7.602], [6.347, 7.627, 10.952], [3.934, 6.487, 6.224], [3.151, 8.672, 9.501], [9.583, 1.3, 7.551], [5.411, 6.386, 5.53], [4.66, 1.943, 6.504], [0.157, 7.94, 5.282], [6.974, 6.236, 6.001], [0.662, 8.552, 12.385], [3.118, 1.671, 9.857], [7.994, 5.472, 12.161], [1.915, 0.639, 7.74], [9.534, 1.0, 5.947], [1.792, 3.168, 7.869], [2.84, 7.321, 5.365], [8.152, 7.243, 8.562], [7.395, 0.229, 8.166], [2.162, 9.77, 5.479], [4.149, 7.168, 7.665], [7.429, 4.682, 5.683], [3.195, 5.057, 6.449], [1.643, 8.293, 5.862], [4.333, 0.746, 12.146], [5.14, 6.914, 10.138], [9.048, 9.944, 5.68], [7.467, 2.858, 7.596], [7.356, 9.109, 14.972], [2.651, 2.731, 12.234], [5.672, 0.069, 11.604], [4.41, 3.12, 7.593], [1.981, 0.748, 6.094], [2.968, 1.372, 11.479], [0.581, 1.847, 9.855], [5.599, 8.953, 8.639], [1.888, 0.214, 11.712], [7.337, 3.072, 5.988], [9.196, 7.953, 7.534], [1.437, 8.235, 7.459], [0.626, 9.765, 11.379], [10.008, 7.276, 14.984], [8.983, 7.652, 18.144], [2.231, 0.618, 23.29], [0.479, 7.016, 23.714], [2.333, 5.764, 14.559], [2.235, 9.864, 21.706], [1.944, 4.508, 17.413], [5.732, 9.872, 21.702], [9.23, 0.619, 23.288], [5.732, 7.344, 21.903], [9.447, 9.597, 19.189], [5.731, 0.621, 23.287], [5.725, 4.78, 18.703], [7.495, 3.023, 20.111], [5.731, 2.094, 21.897], [5.646, 2.885, 19.453], [7.482, 8.458, 22.186], [7.482, 4.576, 23.659], [5.731, 5.871, 23.291], [0.483, 3.204, 22.188], [3.983, 4.575, 23.663], [7.445, 6.37, 16.0], [3.083, 4.255, 13.432], [2.447, 1.298, 19.673], [3.819, 10.137, 16.763], [1.266, 0.918, 15.719], [10.069, 2.642, 17.383], [0.91, 2.738, 19.988], [0.482, 4.574, 23.659], [9.232, 7.34, 21.893], [4.366, 8.421, 20.122], [7.485, 7.018, 23.713], [6.633, 10.219, 17.637], [7.482, 3.208, 22.185], [2.232, 7.337, 21.9], [7.889, 3.291, 15.839], [3.98, 8.456, 22.19], [9.224, 6.463, 19.721], [7.482, 9.826, 23.661], [0.48, 9.823, 23.657], [1.891, 8.101, 16.637], [2.232, 2.087, 21.898], [3.68, 3.261, 20.057], [3.429, 6.099, 19.034], [3.979, 7.017, 23.718], [5.398, 6.621, 19.605], [9.233, 2.09, 21.899], [0.044, 8.168, 20.087], [6.132, 2.502, 17.569], [2.163, 4.671, 19.418], [3.981, 3.207, 22.188], [8.788, 8.013, 16.175], [4.793, 7.548, 15.221], [5.459, 9.125, 16.328], [2.231, 5.867, 23.292], [5.731, 4.622, 21.704], [3.981, 1.767, 23.714], [3.983, 9.825, 23.663], [1.278, 2.869, 16.257], [7.48, 1.768, 23.712], [9.229, 9.867, 21.703], [7.303, 6.468, 20.149], [5.746, 9.722, 19.465], [9.232, 4.617, 21.702], [0.481, 1.765, 23.717], [0.272, 5.177, 19.65], [7.045, 4.624, 17.066], [5.23, 4.922, 16.001], [9.231, 5.87, 23.285], [4.9, 4.88, 13.239], [0.482, 8.453, 22.185], [2.234, 4.616, 21.707], [5.581, 7.908, 18.016], [3.06, 6.317, 16.57], [4.601, 0.933, 19.544], [8.222, 1.223, 16.944], [1.642, 9.984, 16.994], [7.816, 4.736, 13.56], [4.383, 1.797, 16.3], [8.919, 1.089, 19.065], [8.574, 4.792, 18.387], [0.754, 6.745, 13.354], [6.871, 0.364, 12.669], [1.173, 10.421, 18.972], [8.983, 3.013, 14.063], [5.886, 6.014, 14.534], [5.702, 8.942, 11.598], [9.786, 0.188, 11.442], [7.569, 9.12, 20.028], [9.652, 9.806, 17.053], [5.796, 0.497, 15.115], [9.492, 3.116, 19.229], [2.644, 1.902, 17.799], [0.187, 3.595, 14.706]]}, "structure_after_r2SCAN": {"cell_angstrom": [10.5, 10.5, 29.0], "elements": "O O O O Si O O Si O Si O Si O O O O O Si Si O O Si Si Si O Si O O O Si O O O Si Si O O O Si O Si O O Si O Si O O Si O O O O O Si O O O O O O Si O Si Si O O O Si O O Si O O Hf O O O O O Hf O Hf Hf O O O Hf Hf O Hf Hf O O Hf Hf O O O O O O O O O Hf O O Hf Hf O O O O O O O Hf O O O Hf Hf Hf O Hf Hf O O O Hf O O O Hf O O O Hf O Hf O Hf O O Eu O Eu Zr O Eu O O Eu O O Zr Zr O O O O O Zr O O", "tags": "1110101011001110101010100111111101010000011100000000000110011100111100011122121222121121222221111111221212212122121121211121112222122112211121221111111111111111111111", "positions_angstrom": [[0.444, 4.51, 10.11], [7.613, 7.905, 9.938], [9.666, 2.759, 12.089], [5.884, 2.443, 5.554], [9.803, 1.739, 10.843], [0.564, 1.267, 5.469], [3.164, 3.128, 15.02], [8.22, 1.629, 8.354], [6.919, 6.732, 12.178], [1.87, 5.362, 10.215], [4.979, 0.571, 7.319], [3.121, 4.092, 7.737], [8.582, 1.127, 14.459], [0.657, 9.311, 9.813], [9.558, 6.064, 11.799], [8.508, 2.124, 5.314], [8.507, 1.98, 9.883], [9.2, 8.319, 5.931], [1.621, 8.283, 9.06], [8.0, 7.351, 5.325], [5.775, 0.641, 10.062], [5.835, 0.018, 8.572], [7.3, 0.188, 14.138], [1.862, 1.843, 8.831], [3.276, 1.653, 5.685], [4.463, 7.895, 9.016], [8.033, 4.61, 10.749], [3.051, 4.856, 9.199], [9.176, 6.067, 9.017], [9.527, 5.224, 10.304], [2.231, 5.451, 11.786], [1.395, 6.809, 9.673], [7.012, 6.582, 7.602], [6.35, 7.661, 10.941], [3.934, 6.487, 6.224], [3.151, 8.679, 9.498], [9.583, 1.3, 7.551], [5.411, 6.386, 5.53], [4.66, 1.943, 6.504], [0.157, 7.94, 5.282], [6.974, 6.236, 6.001], [0.649, 8.595, 12.397], [3.127, 1.666, 9.843], [8.009, 5.504, 12.106], [1.915, 0.639, 7.74], [9.534, 1.0, 5.947], [1.792, 3.168, 7.869], [2.84, 7.321, 5.365], [8.152, 7.243, 8.562], [7.395, 0.229, 8.166], [2.162, 9.77, 5.479], [4.149, 7.168, 7.665], [7.429, 4.682, 5.683], [3.195, 5.057, 6.449], [1.643, 8.293, 5.862], [4.367, 0.772, 12.144], [5.14, 6.931, 10.145], [9.048, 9.944, 5.68], [7.467, 2.858, 7.596], [7.516, 9.202, 14.879], [2.696, 2.77, 12.197], [5.702, 0.103, 11.584], [4.41, 3.12, 7.593], [1.981, 0.748, 6.094], [2.997, 1.393, 11.474], [0.586, 1.85, 9.837], [5.6, 8.955, 8.641], [1.913, 0.24, 11.714], [7.337, 3.072, 5.988], [9.196, 7.953, 7.534], [1.437, 8.235, 7.459], [0.637, 9.804, 11.386], [10.088, 7.24, 15.047], [9.073, 7.731, 18.093], [2.371, 0.708, 23.167], [0.618, 7.107, 23.591], [2.506, 5.838, 14.499], [2.374, 9.955, 21.583], [2.13, 4.56, 17.349], [5.872, 9.962, 21.579], [9.37, 0.71, 23.165], [5.871, 7.436, 21.78], [9.586, 9.669, 19.1], [5.871, 0.712, 23.164], [5.869, 4.891, 18.605], [7.638, 3.106, 20.016], [5.871, 2.186, 21.774], [5.792, 3.016, 19.378], [7.622, 8.549, 22.063], [7.622, 4.667, 23.536], [5.871, 5.962, 23.168], [0.623, 3.295, 22.065], [4.122, 4.666, 23.54], [7.526, 6.449, 15.957], [3.165, 4.318, 13.355], [2.585, 1.389, 19.564], [3.93, 10.23, 16.556], [1.235, 1.06, 15.618], [10.217, 2.782, 17.308], [1.074, 2.845, 19.874], [0.621, 4.665, 23.536], [9.372, 7.43, 21.77], [4.507, 8.519, 20.016], [7.624, 7.109, 23.59], [6.716, 10.305, 17.527], [7.622, 3.299, 22.062], [2.371, 7.428, 21.777], [8.07, 3.392, 15.765], [4.12, 8.547, 22.067], [9.357, 6.538, 19.647], [7.622, 9.917, 23.538], [0.62, 9.914, 23.534], [1.956, 8.249, 16.551], [2.371, 2.178, 21.775], [3.813, 3.342, 19.936], [3.58, 6.177, 18.998], [4.119, 7.108, 23.595], [5.544, 6.73, 19.497], [9.372, 2.181, 21.776], [0.184, 8.262, 19.988], [6.354, 2.62, 17.534], [2.301, 4.756, 19.342], [4.121, 3.298, 22.065], [8.871, 8.08, 16.145], [4.952, 7.607, 15.145], [5.576, 9.229, 16.192], [2.371, 5.958, 23.168], [5.871, 4.714, 21.581], [4.12, 1.858, 23.591], [4.122, 9.916, 23.54], [1.402, 2.982, 16.158], [7.62, 1.859, 23.589], [9.369, 9.958, 21.58], [7.435, 6.572, 20.058], [5.872, 9.819, 19.35], [9.372, 4.708, 21.579], [0.621, 1.856, 23.594], [0.426, 5.291, 19.545], [7.204, 4.706, 16.998], [5.403, 4.855, 15.896], [9.371, 5.961, 23.162], [4.981, 4.916, 13.154], [0.622, 8.544, 22.062], [2.373, 4.707, 21.584], [5.679, 8.009, 17.891], [3.196, 6.476, 16.54], [4.736, 1.034, 19.404], [8.376, 1.294, 16.843], [1.766, 10.148, 16.883], [7.873, 4.799, 13.522], [4.577, 1.954, 16.211], [9.103, 1.164, 18.989], [8.71, 4.878, 18.326], [0.8, 6.73, 13.358], [6.961, 0.407, 12.569], [1.307, 10.526, 18.882], [9.126, 3.128, 14.012], [5.99, 6.025, 14.464], [5.71, 8.974, 11.593], [9.802, 0.235, 11.452], [7.69, 9.228, 19.917], [9.766, 9.859, 16.98], [5.978, 0.601, 15.015], [9.637, 3.201, 19.153], [2.738, 1.921, 17.665], [0.341, 3.782, 14.608]]}, "run_times": ["melt and quench of 2 cells with the learned potential PET-MAD, 64 runs (166 atoms): 3,130 to 5,239 s each on 4 vCPUs (AMD EPYC, Intel Xeon).", "r²SCAN relaxation in VASP, 128 runs (166 atoms): 823 to 12,157 s each on 16 vCPUs (AMD EPYC, Intel Xeon).", "HSE06 single point in VASP, 4 runs (166 atoms): 1,653 to 2,322 s each on 16 vCPUs (AMD EPYC, Intel Xeon)."]}